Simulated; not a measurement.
{"formula": "GeTe", "space_group": "R3m", "property": "Bader charges", "method": {"name": "r²SCAN+rVV10, with Bader's analysis of the density", "program": "our DFT code", "known_error": "In our tests on over 100 crystals, our DFT code's and VASP's mean charges of an element differed by 0.01 e in the median, and by about 0.3 e at most, in perchlorates, where our DFT code's match a calculation with all the electrons."}, "notes": ["A Bader charge is not an oxidation state: in a salt it's usually smaller, and in an alloy it also counts how the atoms share the space.", "Our own script averages the atoms' charges, and gives any maximum of the density on a bond between two like atoms of a non-metal or metalloid to those atoms.", "The values leave out spin–orbit coupling.", "The remaining notes are on the crystal's structure and ground state.", "A real form can lie above another if it is made at high pressure or temperature. DFT can also misrank two forms, as r²SCAN puts rutile above anatase, and hcp Co above bcc.", "Without spin–orbit coupling, a narrow gap in r²SCAN+rVV10 of a compound of Sb, Te, Hg or Tl can be too wide as well as too narrow."], "caution": "The crystal's structure or ground state is in some doubt; see the notes after the results.", "values": {"mean_charges_e": {"Ge": 0.39, "Te": -0.39}, "mean_basin_volumes_Å3": {"Ge": 21.0, "Te": 33.3}}, "structure": {"cell": {"a": 4.172, "c": 10.811}, "sites": [["Ge", "3a", 0, 0, 0], ["Te", "3a", 0, 0, 0.4677]], "relaxed_in": "r²SCAN+rVV10", "starting_structure": "a calculated one from the Materials Project"}, "ground_state": {"method": "r²SCAN+rVV10", "program": "our DFT code", "energy_above_hull_meV_per_atom": 24, "magnetic_order": "none"}, "notes_on_the_results": {"notes": ["The remaining notes are on the crystal's structure and ground state.", "The crystal lies 24 meV per atom above another structure of this formula, one from Alexandria in space group R-3m, whose strongest bonds, judged by their lengths, form layers."]}, "run_times": {"this_property": ["Our DFT code, r²SCAN+rVV10 single point with Bader charges (2 atoms, 9×9×9 k-mesh): 4 s on 4 vCPUs (AMD EPYC)."]}}